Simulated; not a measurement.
{"fragment": "Ru(Me-amd)", "formula": "RuC4H9N2", "abbreviations": {"Me-amd": "N,N'-dimethylacetamidinate, C4H9N2"}, "face": "Ru(10-15)", "about": "Part of a network of reactions for the thermal atomic layer deposition of Ru on itself. The slab was cut from the crystal at rev-vdW-DF2's lattice (a = 2.711, c = 4.276 Å), and is 7.2 Å thick, with its lowest 50% of atoms held. It has narrow (0001) terraces, between steps of both close-packed sorts. In rev-vdW-DF2's tests of this slab with Cl, CO and an adatom, a finer k-mesh than the energies' moved an energy of adsorption by up to 0.01 eV (0.6%), a wider cell (where the site was the same) by 0.01 eV (0.6%), and more held layers by 0.13 eV (7.0%), where the percentages are of those energies' mean size.", "method": "Plane-wave PAW DFT. rev-vdW-DF2 made the structures and vibrations, from starts that learned potentials proposed, and r²SCAN+rVV10, optB88-vdW and RPBE are single points on those structures. optB88-vdW is close kin to rev-vdW-DF2, so their agreement shows little, and RPBE has no dispersion, so it binds large fragments too weakly. A star marks what is adsorbed. Each fragment is alone in its cell on a clean face, where a film that grows is crowded and rough. Energies are electronic, with no zero-point energy unless they say so. The slab is Ru80, with its lowest 40 atoms held, in a cell of 1.35 nm² by 25 Å, with a dipole correction. Its k-mesh is 2×2 shifted for structures and 3×3 for energies, which are extrapolated from a Gaussian smearing of 0.2 eV. Each energy had a search for lower electronic states. rev-vdW-DF2's also tested for a magnet, and the other methods have spin only where it found one. Free molecules and solids were relaxed in rev-vdW-DF2 too, in cells and meshes of their own, and each method has one cutoff for them and the slab. Atoms count as bonded within 1.22 times the sum of their covalent radii plus 0.1 Å, and hollows of different stacking aren't told apart. Wavenumbers are with the slab held still, so by the reduced mass the stretch of a bond to one of its atoms is too low, by up to about half where that atom is much the lighter.", "search": "The learned potential PET-MAD relaxed 112 starts, which were made by docking it at random sites. It then tried 96 changes to the lowest. Another learned potential relaxed 144 more starts. DFT relaxed 5 of the proposed structures.", "known_errors": ["Against 9 binding energies of H, O and small molecules on Ru, Rh and Ir, derived from measurements, the mean absolute error was 0.33 eV (29% of the mean size) in rev-vdW-DF2, 0.49 (43%) in r²SCAN+rVV10, 0.33 (29%) in optB88-vdW and 0.29 (25%) in RPBE. In rev-vdW-DF2, all of them were too strong. RPBE's error is mostly that of NH₃ and two alkanes, which it binds too weakly or not at all. In rev-vdW-DF2, 7 differences between them of over 0.2 eV (0.61 on average) were 25% off, and 100% had the right sign. So rev-vdW-DF2 missed our pass mark (0.2 eV and 25%, with differences under 50% off and 85% right in sign). Trends between faces are barely tested. No measured case had a halogen, a precursor or a large ligand, or was on Mo or a compound.", "In all 26 whole reactions that were checked against tabulated enthalpies (of metal halides, carbonyls and RuO₄), all four methods put the way from the gaseous precursor to the film too far uphill, by a mean 1.6 to 1.9 eV a molecule (47% to 57% of the mean size). Their spread doesn't show this error, and how it's shared among the steps is unknown.", "A random 75 early fragments were searched again, about three times as hard and from another seed. In rev-vdW-DF2 that found a state over 0.1 eV lower (3% of a mean formation energy) in 6 of them, by at most 0.8 eV. The larger ones among them had had about 50 to 65 starts on PET-MAD, where later ones have 112."], "first_starts_that_became_something_else_on_PET-MAD": {"RuH(CH3NC(CH3)NCH2)*": 1, "RuH(CH3CNCH3)(CH2N)*": 1}, "formation_energy_eV": {"reaction": "Ru(solid) + 4 CH4(g) + 2 NH3(g) → Ru(Me-amd)* + 6.5 H2(g)", "rev-vdW-DF2": 2.5, "r²SCAN+rVV10": 2.82, "optB88-vdW": 2.37, "RPBE": 4.56, "range": "2.19 eV, 72% of their mean size (0.45 eV without RPBE)", "signs": "agree"}, "in_rev-vdW-DF2": {"bonded": "Ru to 5 Ru; N to 1 Ru (×2)", "bonds_to_the_slab_Å": {"Ru1–Ru(s)": [2.45, 2.5, 2.56, 2.61, 2.67], "N6–Ru(s)": [2.1], "N12–Ru(s)": [2.21]}, "own_bonds_Å": {"C2–N6": 1.46, "N6–C7": 1.31, "C7–C8": 1.5, "Ru1–N12": 2.14, "C7–N12": 1.38, "N12–C13": 1.48}, "bader_charge_e": -0.22, "bader_charges_e": {"Ru1": 0.15, "C2": 0.33, "N6": -1.11, "C7": 0.97, "C8": 0.02, "N12": -1.07, "C13": 0.3}, "work_function_eV": {"clean": 4.87, "with_it": 3.83}, "d_band_centre_of_the_bonded_atoms_when_clean_eV": -1.45, "largest_move_of_a_slab_atom_Å": 0.1, "wavenumbers_cm-1": "36 72 74 85 111 146 149 167 196 219 225 246 254 332 346 406 515 527 606 795 936 999 1013 1072 1080 1103 1128 1133 1294 1352 1376 1397 1404 1413 1424 1433 1437 1457 1518 2890 2906 2950 2950 2964 2984 3000 3018 3065", "poses_and_their_eV_above_it_on_the_structures_mesh": [["Ru to 5 Ru; N to 1 Ru (×2)", 0.0], ["Ru to 5 Ru; N to 1 Ru (×2)", 0.11], ["Ru to 5 Ru; N to 1 Ru", 0.12], ["Ru to 5 Ru; N to 2 Ru", 0.15], ["Ru to 5 Ru; N to 1 Ru (×2)", 0.24]], "structure_Å": "Ru1 0.00 0.00 0.51; C2 3.80 -1.73 2.58; H3 3.67 -1.79 3.67; H4 4.81 -1.34 2.34; H5 3.74 -2.74 2.16; N6 2.77 -0.91 1.95; C7 2.36 0.20 2.52; C8 2.95 0.73 3.80; H9 3.95 0.32 3.98; H10 2.31 0.49 4.67; H11 3.03 1.82 3.74; N12 1.35 0.91 1.90; C13 0.66 1.96 2.69; H14 -0.17 2.34 2.08; H15 0.25 1.55 3.63; H16 1.32 2.81 2.92; Ru(s) -0.16 1.36 -1.52; Ru(s) 0.14 -1.48 -1.49; Ru(s) -2.25 -0.31 -0.67; Ru(s) 2.03 1.53 -0.10; Ru(s) 2.33 -1.16 -0.09"}, "run_times": ["a search for a fragment's poses with the learned potential PET-MAD (96 atoms): 1,435 s on 16 vCPUs (Intel Xeon).", "relaxations with a learned potential, and not DFT (96 atoms): 34 s on one shared H100.", "rev-vdW-DF2 relaxation of a slab, 6 runs (80 to 96 atoms): 45 to 579 s each on 16 vCPUs (AMD EPYC, Intel Xeon).", "rev-vdW-DF2 single point on a slab, with a search for lower electronic states, 3 runs (80 to 96 atoms): 31 to 1,325 s each on 16 vCPUs (AMD EPYC, Intel Xeon).", "r²SCAN+rVV10 single point on a slab, with a search for lower electronic states, 2 runs (80 to 96 atoms): 170 to 401 s each on 16 vCPUs (AMD EPYC, Intel Xeon).", "optB88-vdW single point on a slab, with a search for lower electronic states, 2 runs (80 to 96 atoms): 45 to 66 s each on 16 vCPUs (AMD EPYC).", "RPBE single point on a slab, with a search for lower electronic states, 2 runs (80 to 96 atoms): 39 to 79 s each on 16 vCPUs (AMD EPYC, Intel Xeon).", "rev-vdW-DF2 force constants of an adsorbate by finite differences in the DFT code, 3 runs (96 atoms): 702 to 1,719 s each on 16 vCPUs (AMD EPYC, Intel Xeon)."]}